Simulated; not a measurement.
{"formula": "SrPtAuGa2", "space_group": "P4/nmm", "property": "relaxed structure and formation energy", "method": {"name": "r²SCAN", "program": "dft", "known_error": "On alloys and other crystals with few anions or none in our tests, it missed measured formation enthalpies by 0.05 eV per atom and volumes by 1.5% on average. Its competing phases and elements may have used any of our builds. Put on one zero, their energies agreed within 0.13 meV per atom in nine of ten, but about one magnetic run in fifty ended in another state."}, "notes": ["A learned potential took the relaxation's first steps, and DFT finished it. No distortion of lower symmetry was looked for, except any that an order of spins or orbitals brings, so the crystal may be unstable against one.", "The values with spin–orbit coupling rest on a further run, with no atom moved. All the others leave it out.", "The hull is built from a list of measured and predicted phases of these elements, in the same method. Most of those were relaxed by a learned potential and then loosely by DFT, which in a few left the potential's cell as it was.", "In our tests the cohesive energies of 22 transition metals missed by 0.4 eV per atom on average, and a compound carries its elements' errors in proportion.", "The states at the Fermi level are averaged over about 0.1 eV.", "A label such as Ga1 counts that element's sites, in the structure's order.", "The formation energy is relative to fcc Sr (ferromagnetic in r²SCAN, unlike the real metal; the moments lower that metal by about 8 meV per Sr atom), fcc Pt, fcc Au and α-Ga."], "caution": "Some of these results are doubtful; see the notes after them.", "structure": {"origin_choice": 2, "cell": {"a": 4.386, "c": 10.669}, "sites": [["Sr", "2c", 0.25, 0.25, 0.2441], ["Pt", "2a", 0.75, 0.25, 0], ["Au", "2c", 0.25, 0.25, 0.6378], ["Ga", "2b", 0.75, 0.25, 0.5], ["Ga", "2c", 0.25, 0.25, 0.8826]], "relaxed_in": "r²SCAN", "before_relaxation": {"source": "a calculated one from the Open Quantum Materials Database", "space_group": "P4/nmm", "origin_choice": 2, "cell": {"a": 4.485, "c": 10.514}, "sites": [["Sr", "2c", 0.25, 0.25, 0.2421], ["Pt", "2a", 0.75, 0.25, 0], ["Au", "2c", 0.25, 0.25, 0.6384], ["Ga", "2b", 0.75, 0.25, 0.5], ["Ga", "2c", 0.25, 0.25, 0.886]]}}, "values": {"formation_energy_eV_per_atom": -0.776, "energy_above_hull_meV_per_atom": 26, "cohesive_energy_eV_per_atom": 4.09, "band_gap_eV": 0.0, "states_at_fermi_level_per_eV_per_atom": 0.48, "unenhanced_sommerfeld_coefficient_mJ_per_K2_per_mol_of_atoms": 1.12, "density_g_per_cm3": 10.02, "volume_Å3_per_atom": 20.53, "magnetic_order": "none", "formation_energy_with_spin_orbit_eV_per_atom": -0.774, "band_gap_with_spin_orbit_eV": 0.0, "states_at_fermi_level_with_spin_orbit_per_eV_per_atom": 0.48, "dimensions_of_bonding": 3, "is_polar": false, "nearest_neighbours_Å": {"Pt–Ga": 2.53, "Au–Ga": 2.61, "Sr–Au": 3.35}, "neighbours": {"Sr": "4 Au at 3.35 Å, 8 Ga (4 at 3.38 and 4 at 3.50 Å) and 4 Pt at 3.40 Å", "Pt": "4 Ga at 2.53 Å, 4 Pt at 3.10 Å and 4 Sr at 3.40 Å [distorted cuboctahedron]", "Au": "5 Ga (1 at 2.61 and 4 at 2.64 Å) and 4 Sr at 3.35 Å", "Ga1": "4 Au at 2.64 Å, 4 Ga at 3.10 Å and 4 Sr at 3.50 Å [distorted cuboctahedron]", "Ga2": "4 Pt at 2.53 Å, 1 Au at 2.61 Å and 4 Sr at 3.38 Å"}, "lowest_mixture_of_other_formulas": [{"formula": "SrAu2Ga2", "space_group": "P4/nmm", "share_of_atoms": 0.5, "formation_energy_eV_per_atom": -0.64, "structure_is_from": "the Materials Project"}, {"formula": "SrPt2Ga2", "space_group": "P4/nmm", "share_of_atoms": 0.5, "formation_energy_eV_per_atom": -0.935, "structure_is_from": "Alexandria"}], "energy_above_that_mixture_meV_per_atom": 12}, "notes_on_the_results": {"notes": ["In a separate calculation of its elastic constants at 0 K, a strain lowered the structure's energy, so it came out mechanically unstable. These values are for it undistorted.", "The crystal lies 26 meV per atom above another structure of this formula, one from OQMD in space group P4/nmm too but with its atoms arranged differently. That structure has a formation energy of −0.801 eV per atom and 20.6 Å³ per atom, and is listed with 10 atoms in its primitive cell. On its own mesh of k-points, that structure's gap is zero in r²SCAN.", "No lower state came from starting with parallel or opposed spins."]}, "run_times": {"relaxation_and_ground_state": ["The learned potential PET-MAD, first guess at the structure, which DFT may not use (10 atoms): 9 s on 4 vCPUs (AMD EPYC).", "r²SCAN single point, 9 runs (10 atoms): from 17 s (196 k-points, light settings) to 46 s (192 k-points, spin-polarised, light settings) on 4 vCPUs (Intel Xeon), summing to 4.3 min.", "r²SCAN single point, 3 runs (20 atoms, spin-polarised, light settings): from 19 s (98 k-points) to 28 s (100 k-points) on 16 vCPUs (Intel Xeon), summing to 74 s.", "r²SCAN relaxation, 2 runs (10 atoms): 13 s (196 k-points, 6 steps) and 26 s (432 k-points, 5 steps) on 16 vCPUs (Intel Xeon).", "r²SCAN single point with band energies (10 atoms, 256 k-points, bands at 121 k-points): 18 s on 16 vCPUs (Intel Xeon).", "r²SCAN single point with density of states (10 atoms, 147 k-points, 1,176-point k-mesh for the density of states): 12 s on 16 vCPUs (Intel Xeon).", "r²SCAN+SOC single point with density of states (10 atoms, 147 k-points, 1,176-point k-mesh for the density of states): 56 s on 16 vCPUs (Intel Xeon).", "Together these used 71 vCPU-minutes."]}}